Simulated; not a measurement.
{"formula": "Rb2SrU2S7", "space_group": "I4/mmm", "property": "refractive index and optical absorption", "method": {"name": "r²SCAN+rVV10 by independent particles, moved to HSE06's gap, without excitons, local fields, phonons or spin–orbit coupling", "program": "dft", "known_error": "We have no test on magnets, and in our tests on 54 other crystals with direct gaps over 1.2 eV, it missed the refractive index measured below the gap by 3% on average."}, "notes": ["In a magnet one shift for all transitions is crude, and those within an ion's own shell, which colour many such crystals, are missing. With uranium, spin–orbit coupling could lower the edge by anything from almost nothing to about 1.2 eV, and no value from this spectrum is corrected for that. If p, d or f levels of uranium form a band edge, spin–orbit coupling mixes them, which can brighten a weak or forbidden transition, though not one that parity forbids, and can shrink the spread between polarisations. r²SCAN+rVV10 misplaces the f levels of uranium, so the transitions from or to them are unreliable.", "Spin–orbit coupling, which is left out, splits a partly filled f shell, and may change the gap and this spectrum markedly.", "The onsets share the error of HSE06's gap. We have no test on such magnets, and in our tests on four magnetic dioxides of actinides HSE06 missed the measured gap by 0.3 eV on average.", "The remaining notes are on the crystal's structure and ground state.", "A partly filled 5f shell has several states in r²SCAN, and a calculation can end in one that is up to 0.1 eV per atom above the lowest, with another gap and another ranking of the magnetic orders.", "The ground state's moments on uranium are the spins alone, without the orbital moments that spin–orbit coupling brings. The real moments on uranium, and their order, may be quite different, or they may vanish.", "r²SCAN puts the filled 5f levels of uranium too high and the empty ones too low, so the real gap may be much wider than r²SCAN's.", "With spin–orbit coupling a gap in r²SCAN+rVV10 is usually too narrow, so it needn't be nearer the real one than the gap without.", "r²SCAN+rVV10 can choose the wrong magnetic order, or give one to a crystal that really has none."], "caution": "Some of these results are doubtful; see the notes after them.", "values": {"refractive_index_at_long_wavelengths": 2.45, "electronic_permittivity": 5.99, "refractive_index_at_589_nm": 2.92, "refractive_index_at_589_nm_by_polarisation": {"across c": 2.93, "along c": 2.89}, "birefringence_at_long_wavelengths": 0.08, "birefringence_at_589_nm": 0.046, "abbe_number": null, "onset_of_direct_absorption_at_1_per_μm_eV": 2.17, "onset_above_band_gap_eV": 0.2, "onset_of_direct_absorption_at_10_per_μm_eV": 2.37, "direct_absorption_at_589_nm_per_μm": 0.81, "efficiency_of_an_ideal_solar_cell_0.5_μm_thick_by_direct_absorption_percent": 19.4}, "structure": {"cell": {"a": 5.185, "c": 26.44}, "sites": [["Rb", "4e", 0, 0, 0.1842], ["Sr", "2a", 0, 0, 0], ["U", "4e", 0, 0, 0.4025], ["S", "2b", 0, 0, 0.5], ["S", "4e", 0, 0, 0.3097], ["S", "8g", 0, 0.5, 0.0853]], "relaxed_in": "r²SCAN+rVV10", "starting_structure": "a calculated one from the Alexandria database"}, "ground_state": {"method": "r²SCAN+rVV10", "program": "dft", "energy_above_hull_meV_per_atom": 69, "magnetic_order": "antiferromagnetic", "kind_of_order_is_decided_in_this_method": false}, "notes_on_the_results": {"notes": ["Every transition is moved up by 0.79 eV, which makes the least direct gap 1.98 eV, as in HSE06. That is also its band gap, to within 0.02 eV.", "The transition across r²SCAN+rVV10's least direct gap is forbidden or nearly so: its Kane energy 2|p|²/m is under 0.01 eV. The first transition at that point whose mean Kane energy is 1 eV or more lies 0.60 eV higher.", "Some polarisation reaches 1 per μm at 2.01 eV, and at 2.29 eV all of them do, a spread of 0.27 eV. By axis, it is first reached at 2.01 eV across c and 2.29 eV along c. In between, the strongest absorption falls back to 0.96 per μm, at 2.12 eV.", "Up to 9 eV, the mean ε₂, smoothed by 0.1 eV, has 5 peaks, of which the lowest in energy and the most prominent are 5.3 at 2.5 eV, 5.2 at 3.4 eV, 4.7 at 3.8 eV and 7.1 at 6.2 eV.", "Light of 589 nm lies above the direct gap, so the index there is the real part of a complex one, which we haven't tested and which can change fast with the wavelength. The mean index rises by 0.0285 from 656 to 486 nm, for an Abbe number of 67.5, which doesn't count, since the crystal absorbs at or near those wavelengths.", "Sunlight (AM1.5G) offers 15.3 mA/cm² above the band gap of 1.97 eV, of which a film 500 nm thick on a mirror, with no reflection at its front, absorbs 12.7. With only the radiative loss of a perfect absorber with that gap, a film's efficiency would be 19.4%.", "The order of its spins splits polarisations that the given structure makes alike, so the spread of the onsets is unsure, and the birefringence may owe something to that order.", "The remaining notes are on the crystal's structure and ground state.", "Its orders lie further apart than couplings of spins could put them, mostly by their fillings of the 5f orbitals, so the order is in doubt."]}, "run_times": {"this_property": ["HSE06 single point with band energies, 2 runs (24 atoms, 15 k-points, bands at 6 k-points, spin-polarised): 9.7 to 12 min each on 32 vCPUs (Intel Xeon).", "PBEsol+U single point, 2 runs (24 atoms, 6 k-points, spin-polarised): 42 to 50 s each on 4 vCPUs (Intel Xeon).", "PBEsol+U search for the lowest filling of the orbitals (24 atoms, 6 k-points, spin-polarised, light settings): 33 s on 4 vCPUs (Intel Xeon).", "r²SCAN+rVV10 single point with independent-particle optics, 2 runs (24 atoms, 75 k-points, spin-polarised): 70 s (1 k-point for the optics, 96 empty bands) and 39 min (183 empty bands, k·p interpolation between the k-points) on 16 vCPUs (Intel Xeon).", "Together these used 22 vCPU-hours."]}}